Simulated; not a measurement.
{"formula": "Y(SeO4)F", "space_group": "C2/m", "property": "refractive index and optical absorption", "method": {"name": "r²SCAN by independent particles, moved to HSE06's gap, without excitons, local fields, phonons or spin–orbit coupling", "program": "dft", "known_error": "In our tests on 54 crystals with direct gaps over 1.2 eV, it missed the refractive index measured below the gap by 3% on average, while Abbe numbers were about a quarter too high, and absorption near the edge was often only half the measured."}, "notes": ["The onsets share the error of HSE06's gap. In our tests on 19 crystals other than halides to which it gave over 6 eV, HSE06 missed the measured gap, mostly an edge of absorption, by 0.65 eV on average, and was usually too narrow.", "The remaining notes are on the crystal's structure and ground state.", "The gap in r²SCAN is typically 20 to 30% too narrow, by our tests."], "values": {"refractive_index_at_long_wavelengths": 1.67, "electronic_permittivity": 2.79, "refractive_index_at_589_nm": 1.69, "refractive_index_at_589_nm_by_polarisation": {"along b": 1.65, "at 44° from a": 1.71, "at 28° from c": 1.71}, "birefringence_at_long_wavelengths": 0.055, "birefringence_at_589_nm": 0.058, "abbe_number": 58, "onset_of_direct_absorption_at_1_per_μm_eV": 6.83, "onset_above_band_gap_eV": 0.41, "onset_of_direct_absorption_at_10_per_μm_eV": 7.28, "direct_absorption_at_589_nm_per_μm": 0, "efficiency_of_an_ideal_solar_cell_0.5_μm_thick_by_direct_absorption_percent": 0.0}, "structure": {"cell": {"a": 9.065, "b": 7.114, "c": 6.657, "beta": 106.1}, "sites": [["Y", "4i", 0.2053, 0, 0.1199], ["Se", "4i", 0.35, 0, 0.7188], ["O", "4i", 0.2392, 0, 0.4824], ["O", "4i", 0.469, 0, 0.2686], ["O", "8j", 0.1922, 0.3228, 0.1438], ["F", "4i", 0.0226, 0, 0.8258]], "relaxed_in": "r²SCAN", "starting_structure": "a calculated one from the Alexandria database"}, "ground_state": {"method": "r²SCAN", "program": "dft", "energy_above_hull_meV_per_atom": 0, "magnetic_order": "none"}, "notes_on_the_results": {"notes": ["Every transition is moved up by 1.37 eV, which makes the least direct gap 6.44 eV, as in HSE06. The band gap in HSE06 is 6.42 eV, and without phonons nothing is absorbed between the two.", "The transition across r²SCAN's least direct gap, at Γ, is forbidden or nearly so: its Kane energy 2|p|²/m is under 0.01 eV. The first transition at that point whose mean Kane energy is 1 eV or more lies 0.39 eV higher.", "Direct absorption that is under 1 per μm, but can still matter in a thick piece, begins at the least direct gap of 6.44 eV.", "Some polarisation reaches 1 per μm at 6.82 eV, and at 6.98 eV all of them do, a spread of 0.17 eV. The first polarisation lies nearly perpendicular to the ab plane and the last perpendicular to the bc plane, 77° apart.", "Up to 13 eV, the mean ε₂, smoothed, has peaks of 3.2 at 8.9 eV, 3.2 at 10.6 eV and 4.5 at 12.2 eV."]}, "run_times": {"this_property": ["HSE06 single point with band energies (14 atoms, 30 k-points, bands at 9 k-points): 25 s on 16 vCPUs (AMD EPYC).", "r²SCAN single point with independent-particle optics, 2 runs (14 atoms, 84 k-points): 17 s (1 k-point for the optics, 38 empty bands) and 4.8 min (54 empty bands) on 4 vCPUs (AMD EPYC).", "Together these used 27 vCPU-minutes."]}}